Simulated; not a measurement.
{"material": "amorphous SiO₂/largely crystalline HfO₂ with an oxide layer of 50% Ba and 50% Li", "family": "dipole layers between amorphous silica and largely crystalline hafnia", "design": {"dopant": "Li", "codopant": "Ba", "share": 50}, "added_cations_1e14_per_cm2": {"Ba": 3.63, "Li": 3.63}, "method": "Learned potentials made this structure. NEP89 quenched the two films, and PET-MAD relaxed them, and then, with every mass set to 25 u, melted the middle of the stack at 5000 K, held it at 3200 K for 4.5 ps, cooled it to 1400 K in 9 ps and then to 100 K, and relaxed it. r²SCAN at 500 eV (PAW, Γ point, dipole correction) then relaxed it for up to 12 steps, towards 0.12 eV/Å. Atoms tagged 0 stayed where the potentials put them, and those tagged 2 moved as one body. The undoped stacks' and crystalline oxides' values were calculated beforehand in the DFT code, with the same PAW files. A threshold shift is the vacuum step of a blank, which is the same stack with a layer of HfO₂, less this stack's.", "check_against_measurements": "This method missed its check: for six elements, differences between mean shifts were 0.32 V off, where 0.25 was allowed and predicting no change gives 0.44. That supports a large change's direction, and not its size. The other quantities are unchecked. No measured shift was compared for Ba. No measured shift was compared for Li.", "limits": "There is no silicon channel, gate metal or fixed charge, and the layer was put at the interface by hand. The potentials have no explicit long-range electrostatics. PET-MAD's energies favour large dipoles more than r²SCAN's do, so it probably exaggerates differences between layers. The slab's free faces can set its gap. The melt's height is fixed by an assumed volume for each oxide, which the added thickness mostly repeats.", "note": "This is one small glass. Its step scatters from glass to glass by 0.6 to 1.2 V, depending on the layer, so only the mean of many is a prediction. A state's shares are as the DFT code divides it among the atoms, and another division would give other shares.", "zero_of_the_shifts": "The blank only adds HfO₂ to HfO₂, which should shift nothing, yet its vacuum step lies 0.26 ± 0.05 V from that of the stack with no layer, for an unknown cause. So the zero of these shifts is unsure by about that much, and those from the blank were mostly more negative than the measured ones.", "threshold_shift_of_all_cells_V": {"mean": -1.158, "standard_error": 0.077, "cells": 126, "mean_from_the_stack_with_no_layer": -0.893}, "r2SCAN": {"vacuum_step_hafnia_less_silica_eV": -1.387, "slab_gap_eV": 4.328, "highest_filled_state_shares": {"O": 0.95, "Si": 0.02, "Hf": 0.02, "Ba": 0.01, "Li": 0.0}, "lowest_empty_state_shares": {"O": 0.4, "Si": 0.0, "Hf": 0.6, "Ba": 0.0, "Li": 0.0}, "threshold_shift_V": 0.471, "largest_force_left_eV_per_angstrom": 0.119, "dopants": {"Ba": {"effective_coordination_number": 5.6, "oxygen_bond_angstrom": 2.712, "share_of_its_oxygens_on_Si": 0.6, "share_of_its_oxygens_on_Hf": 0.6}, "Li": {"effective_coordination_number": 3.53, "oxygen_bond_angstrom": 2.007, "share_of_its_oxygens_on_Si": 0.69, "share_of_its_oxygens_on_Hf": 0.46}}, "Si_O_Si_bridges": 43, "oxygens_on_one_Si": 12, "O_O_bonds": 0}, "structure_from_the_learned_potentials": {"cell_angstrom": [10.5, 10.5, 29.0], "elements": "O O O O O O O O O O Si O O Si O Si O Si Si Si O O Si O Si Si O O O O O O O O O Si Si Si Si O O O O Si Si Si Si O O O O O O Si O Si Si Si O Si Si O O O Si O O O O O O O O O Hf O O Hf O O O O Hf Hf O Hf Hf O O O O O O O Hf Hf Hf O O O Hf O O O O Hf O O O O O Hf Hf O O O O Hf O O O Hf Hf O O Hf Hf O O O Hf O Hf O O Hf Hf O Hf O Hf O O O O Ba O Ba O Li O O Li Li O Ba Ba Li", "tags": "11111101011001100110110011000111111010000000110010101101010001010100000021221212222211112112111112211221111222121222221121212211222221111121221111111111111111", "positions_angstrom": [[3.7, 6.112, 13.448], [4.321, 6.391, 10.976], [9.403, 9.756, 11.01], [1.492, 0.225, 10.028], [9.912, 5.141, 11.421], [2.15, 7.712, 11.924], [4.453, 9.65, 7.016], [2.243, 4.827, 17.643], [8.537, 1.467, 6.567], [8.503, 7.21, 10.669], [3.645, 7.2, 12.228], [7.376, 3.233, 5.254], [0.946, 4.693, 7.256], [2.609, 2.242, 13.327], [5.766, 0.223, 10.926], [6.876, 3.673, 9.178], [5.668, 2.308, 6.779], [5.89, 9.405, 11.964], [1.362, 1.878, 10.463], [7.638, 4.477, 6.295], [7.585, 4.665, 10.254], [6.981, 2.12, 9.661], [7.037, 1.801, 6.039], [3.736, 7.984, 9.075], [3.614, 4.296, 17.04], [10.356, 10.337, 9.836], [4.227, 7.091, 6.668], [0.634, 2.072, 6.847], [2.06, 8.692, 7.149], [9.814, 7.981, 12.9], [1.71, 1.234, 14.258], [4.609, 8.473, 12.663], [7.417, 8.884, 12.479], [10.381, 1.733, 11.023], [1.275, 8.852, 15.103], [10.15, 5.696, 7.28], [8.795, 8.407, 11.718], [1.544, 3.213, 7.585], [5.978, 0.838, 9.426], [6.539, 0.26, 5.662], [0.088, 8.867, 8.982], [5.784, 6.479, 8.645], [7.687, 3.846, 7.793], [4.573, 2.698, 7.905], [5.684, 1.454, 14.029], [5.047, 7.285, 9.839], [0.469, 8.68, 7.4], [9.09, 5.178, 6.154], [5.94, 8.373, 10.554], [5.279, 3.87, 8.82], [5.799, 10.416, 13.467], [10.352, 9.984, 6.624], [2.414, 2.126, 11.7], [1.289, 7.375, 15.871], [9.738, 0.863, 8.754], [2.74, 5.158, 14.334], [5.798, 6.813, 7.037], [8.931, 5.674, 10.291], [4.536, 1.378, 8.861], [9.944, 0.983, 7.154], [3.575, 8.362, 7.486], [5.889, 1.33, 15.69], [6.461, 5.6, 6.208], [4.136, 1.976, 13.754], [6.073, 9.755, 6.879], [2.167, 3.818, 13.633], [9.519, 5.755, 8.773], [6.605, 8.215, 6.727], [3.15, 3.108, 7.244], [6.627, 10.364, 8.295], [1.504, 2.949, 9.173], [10.481, 7.232, 6.882], [4.584, 1.438, 21.928], [6.393, 7.015, 16.137], [1.081, 8.159, 23.318], [1.079, 9.412, 21.735], [7.857, 0.516, 17.933], [6.33, 5.574, 22.218], [0.837, 1.958, 17.13], [1.084, 6.687, 21.93], [6.33, 4.199, 23.688], [8.078, 9.414, 21.735], [9.831, 5.576, 22.218], [4.583, 2.907, 23.32], [1.088, 7.07, 18.854], [1.047, 1.572, 19.122], [9.18, 2.099, 16.968], [9.639, 5.344, 19.996], [8.081, 6.69, 21.928], [2.522, 2.795, 19.666], [1.215, 10.111, 17.968], [1.084, 4.161, 21.738], [8.129, 5.462, 17.933], [7.809, 8.082, 18.38], [9.618, 6.78, 18.55], [1.118, 9.005, 19.704], [1.039, 0.294, 15.95], [2.833, 1.759, 23.746], [2.831, 4.2, 23.696], [4.268, 2.899, 17.524], [8.004, 4.032, 19.458], [9.826, 1.761, 23.745], [2.833, 7.011, 23.746], [9.7, 8.312, 19.851], [5.994, 2.641, 19.588], [6.405, 6.633, 18.067], [3.062, 5.376, 20.14], [6.33, 9.451, 23.693], [8.082, 1.442, 21.919], [4.581, 6.689, 21.926], [2.631, 0.172, 20.078], [9.829, 0.325, 22.219], [4.297, 3.725, 19.704], [6.33, 7.008, 23.745], [9.831, 7.01, 23.744], [4.587, 9.414, 21.733], [4.578, 4.162, 21.737], [2.831, 0.325, 22.218], [2.941, 8.178, 19.968], [9.754, 2.76, 18.97], [1.08, 1.437, 21.935], [4.401, 9.58, 19.601], [4.583, 8.158, 23.318], [10.057, 0.27, 20.034], [2.831, 9.452, 23.687], [8.081, 2.909, 23.314], [5.989, 1.529, 17.775], [6.425, 5.357, 19.96], [8.081, 4.166, 21.732], [6.336, 1.758, 23.743], [8.08, 8.159, 23.319], [9.83, 4.202, 23.689], [6.333, 0.322, 22.217], [4.882, 7.878, 18.529], [9.071, 3.2, 15.425], [3.056, 6.669, 18.593], [8.209, 9.756, 19.511], [6.689, 2.561, 13.486], [1.081, 2.91, 23.322], [9.649, 0.366, 15.792], [2.832, 5.572, 22.223], [9.826, 9.452, 23.69], [10.323, 7.214, 16.576], [4.679, 5.274, 17.925], [6.313, 10.297, 20.069], [9.103, 2.978, 12.688], [3.788, 4.608, 15.47], [6.803, 4.305, 15.399], [1.502, 6.116, 14.804], [0.43, 6.5, 12.194], [2.682, 7.463, 16.705], [7.443, 3.058, 17.597], [1.249, 4.483, 19.824], [1.061, 8.682, 13.162], [4.623, 0.048, 17.878], [8.468, 8.618, 15.105], [4.64, 8.952, 15.657], [2.175, 8.768, 10.208]]}, "structure_after_r2SCAN": {"cell_angstrom": [10.5, 10.5, 29.0], "elements": "O O O O O O O O O O Si O O Si O Si O Si Si Si O O Si O Si Si O O O O O O O O O Si Si Si Si O O O O Si Si Si Si O O O O O O Si O Si Si Si O Si Si O O O Si O O O O O O O O O Hf O O Hf O O O O Hf Hf O Hf Hf O O O O O O O Hf Hf Hf O O O Hf O O O O Hf O O O O O Hf Hf O O O O Hf O O O Hf Hf O O Hf Hf O O O Hf O Hf O O Hf Hf O Hf O Hf O O O O Ba O Ba O Li O O Li Li O Ba Ba Li", "tags": "11111101011001100110110011000111111010000000110010101101010001010100000021221212222211112112111112211221111222121222221121212211222221111121221111111111111111", "positions_angstrom": [[3.58, 6.282, 13.357], [4.307, 6.406, 10.946], [9.499, 9.679, 11.028], [1.639, 0.165, 9.755], [9.884, 5.11, 11.403], [2.054, 7.776, 11.732], [4.453, 9.65, 7.016], [2.072, 4.846, 17.302], [8.537, 1.467, 6.567], [8.431, 7.182, 10.626], [3.538, 7.295, 12.084], [7.376, 3.233, 5.254], [0.946, 4.693, 7.256], [2.691, 2.32, 13.076], [5.744, 0.25, 10.904], [6.876, 3.673, 9.178], [5.668, 2.308, 6.779], [5.851, 9.42, 11.882], [1.541, 1.746, 10.31], [7.638, 4.477, 6.295], [7.571, 4.66, 10.255], [6.99, 2.118, 9.649], [7.037, 1.801, 6.039], [3.736, 7.984, 9.075], [3.445, 4.324, 16.694], [10.418, 10.387, 9.862], [4.227, 7.091, 6.668], [0.634, 2.072, 6.847], [2.06, 8.692, 7.149], [9.689, 7.889, 12.893], [1.757, 1.334, 13.978], [4.5, 8.567, 12.514], [7.379, 8.916, 12.384], [10.595, 1.41, 10.974], [1.153, 8.944, 14.719], [10.15, 5.696, 7.28], [8.758, 8.368, 11.672], [1.544, 3.213, 7.585], [5.978, 0.838, 9.426], [6.539, 0.26, 5.662], [0.088, 8.867, 8.982], [5.784, 6.479, 8.645], [7.687, 3.846, 7.793], [4.573, 2.698, 7.905], [5.717, 1.51, 13.813], [5.043, 7.29, 9.814], [0.469, 8.68, 7.4], [9.09, 5.178, 6.154], [5.934, 8.397, 10.493], [5.279, 3.87, 8.82], [5.76, 10.429, 13.375], [10.352, 9.984, 6.624], [2.619, 2.051, 11.473], [1.065, 7.437, 15.411], [9.738, 0.863, 8.754], [2.572, 5.214, 14.019], [5.798, 6.813, 7.037], [8.914, 5.664, 10.276], [4.536, 1.378, 8.861], [9.944, 0.983, 7.154], [3.575, 8.362, 7.486], [5.93, 1.471, 15.447], [6.461, 5.6, 6.208], [4.203, 2.129, 13.566], [6.073, 9.755, 6.879], [2.131, 3.886, 13.201], [9.519, 5.755, 8.773], [6.605, 8.215, 6.727], [3.15, 3.108, 7.244], [6.627, 10.364, 8.295], [1.504, 2.949, 9.173], [10.481, 7.232, 6.882], [4.399, 1.599, 21.473], [6.176, 7.097, 15.73], [0.897, 8.32, 22.863], [0.894, 9.574, 21.28], [7.792, 0.605, 17.501], [6.146, 5.736, 21.762], [0.74, 2.056, 16.748], [0.899, 6.849, 21.475], [6.145, 4.361, 23.233], [7.893, 9.576, 21.28], [9.646, 5.738, 21.762], [4.399, 3.069, 22.864], [0.895, 7.17, 18.418], [0.912, 1.703, 18.734], [9.083, 2.265, 16.558], [9.446, 5.494, 19.565], [7.896, 6.852, 21.472], [2.383, 2.907, 19.304], [1.028, 10.174, 17.533], [0.9, 4.323, 21.283], [7.93, 5.585, 17.489], [7.613, 8.217, 17.934], [9.423, 6.893, 18.112], [0.929, 9.108, 19.265], [0.917, 0.386, 15.572], [2.648, 1.921, 23.29], [2.646, 4.362, 23.241], [4.15, 2.966, 17.209], [7.819, 4.155, 19.024], [9.642, 1.922, 23.29], [2.648, 7.173, 23.29], [9.514, 8.428, 19.411], [5.913, 2.829, 19.238], [6.207, 6.751, 17.651], [2.898, 5.504, 19.71], [6.146, 9.613, 23.238], [7.897, 1.604, 21.464], [4.397, 6.851, 21.471], [2.441, 0.295, 19.621], [9.644, 0.486, 21.763], [4.159, 3.864, 19.292], [6.145, 7.17, 23.289], [9.646, 7.172, 23.288], [4.403, 9.575, 21.278], [4.394, 4.324, 21.282], [2.646, 0.487, 21.762], [2.751, 8.297, 19.516], [9.628, 2.923, 18.563], [0.896, 1.599, 21.48], [4.208, 9.701, 19.14], [4.398, 8.32, 22.862], [9.88, 0.397, 19.596], [2.647, 9.613, 23.231], [7.897, 3.07, 22.859], [5.907, 1.6, 17.49], [6.232, 5.52, 19.529], [7.897, 4.328, 21.277], [6.151, 1.919, 23.287], [7.896, 8.321, 22.864], [9.645, 4.364, 23.234], [6.149, 0.484, 21.762], [4.672, 8.006, 18.064], [9.027, 3.449, 15.086], [2.858, 6.771, 18.153], [8.052, 9.874, 19.083], [6.759, 2.526, 13.182], [0.897, 3.072, 22.867], [9.545, 0.589, 15.295], [2.648, 5.734, 21.767], [9.642, 9.614, 23.235], [10.114, 7.31, 16.137], [4.5, 5.371, 17.506], [6.13, 10.508, 19.559], [9.184, 2.854, 12.505], [3.582, 4.582, 15.128], [6.716, 4.482, 14.958], [1.241, 6.118, 14.371], [0.324, 6.407, 12.358], [2.463, 7.424, 16.24], [7.316, 3.159, 17.204], [1.104, 4.586, 19.334], [0.851, 8.818, 12.804], [4.44, 0.179, 17.443], [8.18, 8.849, 14.956], [4.37, 8.987, 15.286], [2.048, 8.679, 10.0]]}, "run_times": ["melt and quench of 2 cells with the learned potential PET-MAD, 64 runs (158 atoms): 1,966 to 4,964 s each on 4 vCPUs (AMD EPYC, Intel Xeon).", "r²SCAN relaxation, 126 runs (158 atoms): 101 to 1,729 s each on 16 vCPUs (AMD EPYC, Intel Xeon).", "HSE06 single point, 4 runs (158 atoms): 410 to 620 s each on 16 vCPUs (AMD EPYC)."]}